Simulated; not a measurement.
{"material": "amorphous SiO₂/largely crystalline HfO₂ with an oxide layer of 75% V and 25% La", "family": "dipole layers between amorphous silica and largely crystalline hafnia", "design": {"dopant": "La", "codopant": "V", "share": 75}, "added_cations_1e14_per_cm2": {"La": 1.81, "V": 5.44}, "method": "Learned potentials made this structure. NEP89 quenched the two films, and PET-MAD relaxed them, and then, with every mass set to 25 u, melted the middle of the stack at 5000 K, held it at 3200 K for 4.5 ps, cooled it to 1400 K in 9 ps and then to 100 K, and relaxed it. r²SCAN at 500 eV (PAW, Γ point, dipole correction) then relaxed it for up to 12 steps, towards 0.12 eV/Å. Atoms tagged 0 stayed where the potentials put them, and those tagged 2 moved as one body. The undoped stacks' and crystalline oxides' values were calculated beforehand in the DFT code, with the same PAW files. A threshold shift is the vacuum step of a blank, which is the same stack with a layer of HfO₂, less this stack's.", "check_against_measurements": "This method missed its check: for six elements, differences between mean shifts were 0.32 V off, where 0.25 was allowed and predicting no change gives 0.44. That supports a large change's direction, and not its size. The other quantities are unchecked. No measured shift was compared for V.", "limits": "There is no silicon channel, gate metal or fixed charge, and the layer was put at the interface by hand. The potentials have no explicit long-range electrostatics. PET-MAD's energies favour large dipoles more than r²SCAN's do, so it probably exaggerates differences between layers. The slab's free faces can set its gap. The melt's height is fixed by an assumed volume for each oxide, which the added thickness mostly repeats.", "note": "This is one small glass. Its step scatters from glass to glass by 0.6 to 1.2 V, depending on the layer, so only the mean of many is a prediction. A state's shares are as the DFT code divides it among the atoms, and another division would give other shares.", "zero_of_the_shifts": "The blank only adds HfO₂ to HfO₂, which should shift nothing, yet its vacuum step lies 0.26 ± 0.05 V from that of the stack with no layer, for an unknown cause. So the zero of these shifts is unsure by about that much, and those from the blank were mostly more negative than the measured ones.", "threshold_shift_of_all_cells_V": {"mean": -0.343, "standard_error": 0.073, "cells": 127, "mean_from_the_stack_with_no_layer": -0.077}, "r2SCAN": {"vacuum_step_hafnia_less_silica_eV": -2.65, "slab_gap_eV": 1.097, "highest_filled_state_shares": {"O": 0.94, "Si": 0.04, "Hf": 0.0, "La": 0.02, "V": 0.0}, "lowest_empty_state_shares": {"O": 0.23, "Si": 0.0, "Hf": 0.03, "La": 0.0, "V": 0.74}, "threshold_shift_V": 1.236, "largest_force_left_eV_per_angstrom": 0.095, "dopants": {"La": {"effective_coordination_number": 5.04, "oxygen_bond_angstrom": 2.383, "share_of_its_oxygens_on_Si": 0.27, "share_of_its_oxygens_on_Hf": 0.55}, "V": {"effective_coordination_number": 3.73, "oxygen_bond_angstrom": 1.712, "share_of_its_oxygens_on_Si": 0.29, "share_of_its_oxygens_on_Hf": 0.46}}, "Si_O_Si_bridges": 41, "oxygens_on_one_Si": 14, "O_O_bonds": 0}, "structure_from_the_learned_potentials": {"cell_angstrom": [10.5, 10.5, 30.0], "elements": "O O O O O Si Si O Si Si Si O Si Si O O O Si O Si Si O O Si Si Si O O O O O Si O O O O O O O O Si O O O Si O O O O O O O O Si O O O Si Si O Si Si Si O Si O Si O O O O O Hf O O O Hf O Hf O O O O O O O Hf O O O Hf Hf O O O O Hf O O O O O O Hf Hf O Hf O Hf O O Hf O O Hf Hf O O Hf O Hf O Hf O Hf O Hf O O Hf O Hf O O Hf O O O O O O O Hf Hf O O La O O V V V O O O O O O V V O O V O La O O O O O", "tags": "10101100000011110010110100110001001100111010000101011100101101001011011021122222121211221221222121211111111222211122211221121112221212122121121111111111111111111111111111", "positions_angstrom": [[0.05, 7.722, 11.419], [6.463, 9.793, 5.304], [9.973, 7.764, 14.043], [7.145, 3.904, 5.685], [6.946, 4.954, 12.564], [9.351, 0.724, 9.063], [5.062, 9.721, 6.142], [4.737, 3.018, 6.228], [2.286, 0.317, 6.222], [1.471, 7.931, 7.491], [6.609, 5.971, 8.578], [3.157, 4.156, 7.958], [3.76, 5.052, 11.229], [0.26, 6.93, 12.86], [1.311, 8.195, 9.128], [2.74, 5.461, 15.792], [5.326, 6.929, 8.203], [5.747, 4.28, 6.42], [1.867, 6.969, 13.247], [3.699, 2.698, 7.418], [0.534, 8.881, 10.394], [4.711, 6.242, 11.711], [3.79, 0.089, 5.586], [3.534, 2.566, 12.724], [8.681, 3.822, 6.253], [6.807, 9.943, 8.572], [9.922, 9.859, 9.721], [6.0, 9.966, 12.63], [4.597, 8.189, 6.033], [6.177, 4.528, 7.971], [0.676, 4.201, 8.597], [4.068, 2.565, 10.087], [8.748, 3.639, 7.873], [8.982, 10.395, 5.365], [10.26, 5.435, 12.902], [6.822, 5.953, 10.13], [1.889, 9.407, 6.934], [8.011, 6.479, 7.857], [9.829, 2.094, 9.775], [7.705, 0.719, 9.039], [2.13, 4.232, 9.213], [4.516, 2.015, 8.637], [0.892, 10.114, 14.412], [9.978, 0.842, 7.582], [9.97, 1.032, 5.966], [5.452, 10.163, 7.682], [8.366, 7.775, 5.542], [2.437, 2.82, 10.002], [2.732, 6.909, 7.239], [1.348, 9.926, 11.443], [0.962, 0.732, 5.358], [8.158, 10.033, 11.703], [4.256, 1.76, 11.477], [7.451, 0.16, 13.053], [9.45, 2.54, 5.606], [2.49, 1.681, 7.096], [6.935, 7.602, 12.044], [7.912, 9.303, 5.883], [6.806, 9.087, 11.468], [6.381, 9.127, 9.908], [9.066, 6.73, 6.597], [6.367, 6.121, 11.672], [4.341, 6.862, 6.894], [4.889, 5.607, 5.988], [1.463, 9.6, 15.851], [9.337, 5.275, 5.915], [9.719, 3.646, 9.177], [2.035, 8.113, 15.811], [0.046, 7.358, 6.927], [2.527, 5.452, 10.224], [9.205, 4.471, 10.408], [7.828, 9.237, 7.517], [9.606, 9.42, 23.156], [0.26, 7.507, 19.608], [4.722, 4.029, 10.369], [0.219, 0.67, 22.876], [6.938, 7.669, 24.246], [5.787, 2.419, 24.686], [4.347, 2.418, 23.166], [2.978, 9.411, 24.628], [3.45, 7.463, 19.184], [0.534, 5.92, 24.692], [6.902, 1.902, 20.514], [5.787, 5.923, 24.686], [4.224, 6.056, 21.108], [4.285, 7.302, 14.516], [6.939, 4.17, 24.252], [2.977, 5.914, 24.64], [4.424, 9.431, 21.046], [0.22, 4.168, 22.879], [9.604, 2.42, 23.158], [2.091, 7.408, 20.589], [2.941, 0.668, 22.681], [5.467, 4.168, 22.87], [2.978, 2.41, 24.645], [9.387, 5.661, 20.948], [9.605, 5.92, 23.154], [1.645, 2.82, 20.768], [0.535, 2.417, 24.696], [7.688, 7.235, 15.863], [4.215, 2.326, 21.09], [4.801, 4.334, 19.166], [0.282, 0.8, 19.658], [3.642, 4.669, 17.422], [8.673, 7.495, 20.478], [0.085, 9.427, 16.806], [8.626, 0.826, 20.582], [5.468, 7.666, 22.86], [4.35, 5.916, 23.165], [2.944, 7.656, 22.68], [8.226, 2.423, 24.624], [5.339, 0.682, 20.318], [1.579, 5.519, 20.936], [5.348, 5.794, 16.852], [1.687, 7.665, 24.265], [1.685, 4.165, 24.272], [8.195, 4.17, 22.667], [9.673, 3.605, 18.607], [0.036, 9.419, 18.965], [8.194, 0.674, 22.666], [6.935, 0.67, 24.249], [7.688, 5.779, 18.182], [2.124, 0.879, 20.596], [8.226, 9.42, 24.616], [0.213, 4.128, 20.221], [9.47, 2.601, 21.079], [4.145, 1.019, 17.134], [2.942, 4.157, 22.688], [0.536, 9.417, 24.693], [4.352, 9.416, 23.158], [9.098, 2.235, 16.164], [1.687, 0.666, 24.267], [9.455, 9.415, 21.002], [0.223, 7.67, 22.871], [3.277, 4.214, 20.506], [5.787, 9.42, 24.679], [8.227, 5.923, 24.618], [1.678, 9.407, 20.369], [8.197, 7.667, 22.664], [6.857, 6.677, 20.482], [6.918, 9.735, 20.289], [5.465, 0.67, 22.864], [5.18, 7.726, 20.161], [8.993, 8.688, 15.404], [7.18, 2.964, 17.916], [3.752, 2.845, 16.843], [8.871, 3.796, 12.505], [7.479, 9.69, 16.657], [2.542, 0.096, 16.474], [6.726, 6.669, 17.191], [2.787, 6.873, 14.773], [7.173, 9.687, 18.236], [5.749, 0.31, 18.332], [3.484, 0.856, 19.143], [2.236, 1.673, 13.109], [5.657, 1.047, 15.768], [8.225, 10.05, 14.306], [7.254, 1.757, 13.304], [8.709, 2.381, 17.713], [6.087, 2.269, 14.628], [6.086, 8.075, 18.254], [8.525, 0.619, 18.525], [1.016, 0.466, 12.838], [10.163, 1.292, 12.637], [7.048, 4.249, 20.023], [6.683, 3.58, 15.269], [8.645, 8.529, 18.674], [2.175, 4.422, 18.777], [4.52, 2.65, 13.97], [3.143, 4.11, 12.417]]}, "structure_after_r2SCAN": {"cell_angstrom": [10.5, 10.5, 30.0], "elements": "O O O O O Si Si O Si Si Si O Si Si O O O Si O Si Si O O Si Si Si O O O O O Si O O O O O O O O Si O O O Si O O O O O O O O Si O O O Si Si O Si Si Si O Si O Si O O O O O Hf O O O Hf O Hf O O O O O O O Hf O O O Hf Hf O O O O Hf O O O O O O Hf Hf O Hf O Hf O O Hf O O Hf Hf O O Hf O Hf O Hf O Hf O Hf O O Hf O Hf O O Hf O O O O O O O Hf Hf O O La O O V V V O O O O O O V V O O V O La O O O O O", "tags": "10101100000011110010110100110001001100111010000101011100101101001011011021122222121211221221222121211111111222211122211221121112221212122121121111111111111111111111111111", "positions_angstrom": [[0.224, 7.773, 11.47], [6.463, 9.793, 5.304], [10.328, 7.97, 14.088], [7.145, 3.904, 5.685], [6.965, 5.044, 12.571], [9.366, 0.735, 9.066], [5.062, 9.721, 6.142], [4.737, 3.018, 6.228], [2.286, 0.317, 6.222], [1.471, 7.931, 7.491], [6.609, 5.971, 8.578], [3.157, 4.156, 7.958], [3.796, 5.099, 11.2], [0.499, 7.03, 12.92], [1.347, 8.225, 9.133], [3.156, 5.966, 15.977], [5.326, 6.929, 8.203], [5.747, 4.28, 6.42], [2.116, 7.02, 13.291], [3.699, 2.698, 7.418], [0.61, 8.93, 10.404], [4.735, 6.307, 11.648], [3.79, 0.089, 5.586], [3.66, 2.626, 12.734], [8.681, 3.822, 6.253], [6.807, 9.943, 8.572], [9.983, 9.898, 9.753], [6.092, 10.05, 12.672], [4.597, 8.189, 6.033], [6.177, 4.528, 7.971], [0.676, 4.201, 8.597], [4.099, 2.599, 10.077], [8.748, 3.639, 7.873], [8.982, 10.395, 5.365], [10.412, 5.568, 13.0], [6.853, 5.988, 10.127], [1.889, 9.407, 6.934], [8.011, 6.479, 7.857], [9.832, 2.113, 9.772], [7.722, 0.71, 9.047], [2.13, 4.235, 9.212], [4.516, 2.015, 8.637], [0.933, 10.416, 14.559], [9.978, 0.842, 7.582], [9.97, 1.032, 5.966], [5.452, 10.163, 7.682], [8.366, 7.775, 5.542], [2.463, 2.84, 10.028], [2.732, 6.909, 7.239], [1.402, 9.999, 11.495], [0.962, 0.732, 5.358], [8.213, 10.078, 11.664], [4.354, 1.825, 11.478], [7.559, 0.242, 13.011], [9.45, 2.54, 5.606], [2.49, 1.681, 7.096], [6.965, 7.666, 12.04], [7.912, 9.303, 5.883], [6.838, 9.15, 11.478], [6.367, 9.173, 9.934], [9.066, 6.73, 6.597], [6.385, 6.196, 11.656], [4.341, 6.862, 6.894], [4.889, 5.607, 5.988], [1.886, 10.025, 15.86], [9.337, 5.275, 5.915], [9.72, 3.655, 9.172], [2.702, 8.699, 15.537], [0.046, 7.358, 6.927], [2.527, 5.454, 10.229], [9.24, 4.505, 10.409], [7.828, 9.237, 7.517], [10.079, 9.943, 23.248], [0.738, 7.986, 19.754], [4.742, 4.073, 10.331], [0.692, 1.194, 22.969], [7.411, 8.193, 24.339], [6.26, 2.943, 24.779], [4.82, 2.942, 23.259], [3.451, 9.935, 24.721], [3.914, 8.027, 19.259], [1.007, 6.444, 24.784], [7.378, 2.441, 20.601], [6.26, 6.447, 24.779], [4.651, 6.622, 21.192], [4.671, 7.355, 14.248], [7.412, 4.694, 24.344], [3.45, 6.438, 24.732], [4.938, 9.959, 21.133], [0.693, 4.692, 22.972], [10.077, 2.944, 23.251], [2.599, 7.896, 20.715], [3.414, 1.192, 22.774], [5.94, 4.692, 22.963], [3.451, 2.934, 24.738], [9.842, 6.164, 21.043], [10.078, 6.444, 23.247], [2.11, 3.322, 20.847], [1.008, 2.941, 24.788], [8.223, 7.733, 16.004], [4.678, 2.832, 21.172], [5.312, 4.884, 19.294], [0.743, 1.26, 19.727], [4.192, 5.133, 17.502], [9.148, 8.017, 20.572], [0.655, 9.689, 16.936], [9.106, 1.331, 20.648], [5.941, 8.19, 22.953], [4.823, 6.44, 23.258], [3.417, 8.18, 22.773], [8.699, 2.947, 24.716], [5.819, 1.226, 20.371], [2.049, 6.008, 21.0], [5.883, 6.303, 16.955], [2.16, 8.189, 24.358], [2.158, 4.688, 24.364], [8.668, 4.693, 22.76], [10.132, 4.118, 18.695], [0.58, 9.854, 19.054], [8.667, 1.198, 22.759], [7.408, 1.194, 24.342], [8.23, 6.384, 18.362], [2.574, 1.382, 20.693], [8.699, 9.944, 24.709], [0.676, 4.628, 20.311], [9.949, 3.111, 21.172], [4.513, 1.437, 17.198], [3.415, 4.681, 22.78], [1.009, 9.941, 24.786], [4.824, 9.94, 23.25], [9.504, 2.802, 16.191], [2.16, 1.19, 24.36], [9.937, 9.929, 21.126], [0.696, 8.194, 22.964], [3.761, 4.726, 20.584], [6.26, 9.943, 24.772], [8.7, 6.447, 24.711], [2.172, 9.896, 20.502], [8.67, 8.191, 22.757], [7.312, 7.239, 20.591], [7.413, 10.322, 20.349], [5.938, 1.194, 22.957], [5.656, 8.277, 20.199], [9.521, 9.132, 15.361], [7.621, 3.605, 17.948], [4.328, 3.296, 16.94], [8.944, 3.98, 12.536], [8.145, 10.244, 16.747], [2.857, 0.644, 16.461], [7.252, 7.199, 17.308], [3.18, 7.177, 14.719], [7.692, 10.273, 18.288], [6.207, 0.834, 18.38], [3.914, 1.334, 19.221], [2.342, 1.742, 13.105], [5.962, 1.227, 15.795], [8.422, 10.21, 14.243], [7.373, 1.851, 13.242], [9.13, 2.97, 17.74], [6.264, 2.408, 14.582], [6.606, 8.639, 18.309], [8.92, 1.264, 18.597], [1.089, 0.589, 12.837], [10.253, 1.423, 12.598], [7.575, 4.782, 20.141], [6.891, 3.732, 15.167], [9.148, 9.125, 18.817], [2.717, 4.902, 18.852], [4.63, 2.664, 14.0], [3.259, 4.164, 12.437]]}, "run_times": ["melt and quench of 2 cells with the learned potential PET-MAD, 64 runs (170 atoms): 3,049 to 9,246 s each on 4 vCPUs (AMD EPYC).", "r²SCAN relaxation, 128 runs (170 atoms): 120 to 1,245 s each on 16 vCPUs (AMD EPYC, Intel Xeon).", "HSE06 single point, 4 runs (170 atoms): 857 to 1,393 s each on 16 vCPUs (AMD EPYC, Intel Xeon)."]}